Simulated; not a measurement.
{"film": "amorphous Ga–Zn oxide (Ga:Zn = 1:5)", "defect": "an oxygen vacancy", "method": "Plane-wave PAW DFT in VASP 6.6.1, with the potentials In_d, Ga_d_GW, Zn, O and H, at 450 eV, in a periodic amorphous cell of about 72 metal atoms, made self-consistent at the one k-point (¼, ¼, ¼). Each run begins with a rough one in PBEsol, which in a charged cell gives a BRMIX warning, as it starts from neutral atoms. Every run is a single point at a structure that r²SCAN relaxed in our DFT code, in a cell that a learned potential had quenched. A defect's structure is a minimum from a search about one site. It needn't be the lowest there, nor its charge the stable one. The cell has one defect for about 100 O, and a uniform background cancels any charge. Its O are matched to the perfect film's by the least movement, which also names any vacant site, and a distance from the defect is from the nearest of that site and its H. r²SCAN and LAK are meta-GGAs, and HSE06 is a screened hybrid. A hyperfine coupling, as ESR or ENDOR sees it, is between the cell's one unpaired electron and a nucleus, with the atoms at rest, scalar relativity and no spin–orbit coupling. It has an isotropic (Fermi contact) part and a dipolar one, and its principal values include both. The core's polarisation is included for O, and left out for the metals. The nuclear g-factors are 5.586 for ¹H, −0.758 for ¹⁷O, 1.231 for ¹¹⁵In, 1.344 for ⁶⁹Ga and 0.350 for ⁶⁷Zn, from PySCF's table. An atom's spin is that within its own sphere, so the atoms' spins add up to less than one, and H's small sphere holds only about 37% of a neutral H atom's. The spread is the share of the atoms over which the spin lies, by the participation ratio of their spins' sizes. The pattern's standard deviation is that in field of all the ESR lines together, resolved splittings included, from the couplings of all the cell's In, Ga and H, taken as those isotopes, over all directions, at a g of 2 and in a much greater field. It isn't one line's width, and where one nucleus gives most of it, ESR may see separate lines. In, Ga and Zn count as bonded to O within 2.65, 2.35 and 2.5 Å, and to H within 2.45, 2.2 and 2.25, and H to O within 1.3.", "film's_making": "The film is modelled by 7 cubic, periodic and stoichiometric cells of 150 atoms, with no surface and no hydrogen of their own. A learned potential cooled each from a melt, at 30 K/ps from 1,900 to 700 K, at no pressure. Most compositions were cooled more slowly, but those like this one then tend to crystallise. 1 more of this film's cells was dropped for beginning to crystallise. r²SCAN relaxed the cells to zero pressure, though a cube keeps a shear stress of about 1 GPa, and aged them: it put a vacancy (neutral, and +2) or a proton at each O, or a hydride beside each metal atom, relaxed, undid that and relaxed again, and kept any form that was over 0.04 eV lower with no O–O or metal–metal bond. A wider search can still find lower ones. A sputtered or ALD film isn't made so, and its structure may differ.", "known_errors": "Such a form is almost never the stable one, and many sites have none. Of about 2,100, 99% lay over the mean of the two neighbouring charges in HSE06, and a neutral H atom by 1.7 to 3.2 eV. In eight small radicals in r²SCAN, each element's largest principal values were on average within 3% of those of PySCF with all electrons. In another, whose spin lies in a p orbital of O, r²SCAN's isotropic part there was 50% too large, and HSE06's 4%. At a Zn with spin in its d shell, the core's term that is left out can exceed the isotropic coupling. In six defects' cells in r²SCAN, four k-points moved the largest isotropic coupling by at most 3%, though in three the gap closed, so a larger cell, which wasn't tried, might not hold the electron so. LAK's and HSE06's values are at r²SCAN's structure, and would differ at their own. No second code has repeated a film.", "lab_check": "Against the largest principal values at ten nuclei, of interstitial Zn in ZnSe, H in CaF₂, muonium in MgO and the radicals ZnH, GaO and InO, HSE06's median miss was 5%, with eight within 30%, which passes our bars of 15% and three quarters. r²SCAN's was 5%, and LAK's 6%. But the only Ga and In among them, in GaO and InO, were 46 and 68% too small in HSE06, 30 and 44% in r²SCAN, and 10 and 12% in LAK. We found no measured coupling of a vacancy, or in a film.", "series": "Hyperfine couplings: oxygen vacancies in amorphous Ga–Zn oxide (Ga:Zn = 1:5)", "cell": {"name": "cell 7, site 147", "atoms_with_no_defect": "Ga12 Zn60 O78", "side_Å": 12.29, "film's_density_g/cm³": 5.27}, "charge": "+1", "metals_about_the_vacant_site_in_the_perfect_film": "Zn4", "atoms_within_4_Å_of_the_defect_or_described_below,_by_their_numbers_in_this_cell,_xyz_in_Å": "the vacant site: 0.00 0.00 0.00; Zn 68: 0.85 0.07 1.24; Zn 35: 0.66 -1.34 -1.33; Zn 61: -0.02 1.60 -1.24; O 93: -0.67 0.90 2.29; O 142: 0.51 -1.44 2.44; O 109: 2.23 1.43 1.21; Zn 46: -2.28 0.00 1.81; O 147: -0.28 -0.73 -2.99; O 101: -1.80 1.63 -2.07; O 128: -2.42 -1.81 1.07; O 112: -0.47 -2.95 -1.30; O 73: 1.38 1.46 -2.58; O 135: -0.05 3.35 -0.43; Zn 64: -0.91 -2.72 1.93; O 102: 2.48 -1.60 -1.88; Zn 38: -2.31 -2.63 -0.66; Zn 34: -2.16 -0.15 -2.86; Zn 71: 1.57 3.36 0.73; Zn 55: -3.36 1.71 -0.85; Zn 47: -0.10 -0.19 3.86; O 79: -3.66 1.11 1.03", "electrons": "one more than O²⁻, OH⁻, H⁻ and H₂ need", "spin's_spread": {"r²SCAN": 0.085, "LAK": 0.085, "HSE06": 0.069}, "atom_with_the_most_spin_in_its_sphere": {"r²SCAN": "Zn 68", "LAK": "Zn 68", "HSE06": "Zn 68"}, "nuclei,_which_are_any_H_and_the_atoms_with_the_most_spin_or_contact_density": [{"nucleus": "⁶⁷Zn of atom 68", "neighbours": "O at 1.93, 1.97 and 2.03 Å; nearest metal Zn at 2.80 Å", "from_the_defect_Å": 1.5, "in_the_perfect_film": "O at 1.96, 1.96, 2.03 and 2.14 Å; nearest metal Zn at 2.88 Å", "moved_from_there_Å": 0.78, "spin_in_s,_p_and_d": {"r²SCAN": "0.031 0.044 0.015", "LAK": "0.031 0.045 0.014", "HSE06": "0.036 0.046 0.012"}, "isotropic_coupling_MHz": {"r²SCAN": 137, "LAK": 130, "HSE06": 153}, "principal_values_MHz": {"r²SCAN": [125, 131, 154], "LAK": [118, 124, 148], "HSE06": [141, 146, 171]}}, {"nucleus": "⁶⁷Zn of atom 35", "neighbours": "O at 1.92, 1.97 and 2.00 Å; nearest metal Zn at 2.91 Å", "from_the_defect_Å": 2.0, "in_the_perfect_film": "O at 1.94, 1.96, 2.00 and 2.00 Å; nearest metal Zn at 2.93 Å", "moved_from_there_Å": 0.21, "spin_in_s,_p_and_d": {"r²SCAN": "0.036 0.043 0.008", "LAK": "0.036 0.045 0.008", "HSE06": "0.040 0.046 0.007"}, "isotropic_coupling_MHz": {"r²SCAN": 159, "LAK": 152, "HSE06": 170}, "principal_values_MHz": {"r²SCAN": [149, 151, 175], "LAK": [142, 144, 170], "HSE06": [160, 162, 188]}}, {"nucleus": "⁶⁷Zn of atom 61", "neighbours": "O at 1.94, 1.94 and 1.96 Å; nearest metal Zn at 2.94 Å", "from_the_defect_Å": 2.03, "in_the_perfect_film": "O at 1.95, 1.96, 1.96 and 2.03 Å; nearest metal Zn at 2.97 Å", "moved_from_there_Å": 0.1, "spin_in_s,_p_and_d": {"r²SCAN": "0.020 0.028 0.009", "LAK": "0.019 0.028 0.010", "HSE06": "0.023 0.030 0.007"}, "isotropic_coupling_MHz": {"r²SCAN": 91, "LAK": 81, "HSE06": 97}, "principal_values_MHz": {"r²SCAN": [84, 85, 102], "LAK": [74, 75, 94], "HSE06": [90, 91, 109]}}, {"nucleus": "¹⁷O of atom 109", "neighbours_(and_how_many_O_each_metal_has)": "Zn at 1.93 Å (3 O), Zn at 1.94 Å (4 O), Zn at 2.04 Å (4 O), Zn at 2.10 Å (4 O)", "from_the_defect_Å": 2.91, "in_the_perfect_film": "Zn at 1.94 Å (4 O), Zn at 1.96 Å (4 O), Zn at 1.97 Å (5 O), Zn at 2.10 Å (4 O)", "moved_from_there_Å": 0.39, "spin_in_s,_p_and_d": {"r²SCAN": "0.004 0.052 0.000", "LAK": "0.004 0.053 0.000", "HSE06": "0.004 0.047 0.000"}, "isotropic_coupling_MHz": {"r²SCAN": -32.7, "LAK": -35.0, "HSE06": -33.7}, "principal_values_MHz": {"r²SCAN": [-22.6, -22.7, -52.7], "LAK": [-25.3, -25.5, -54.3], "HSE06": [-24.2, -24.5, -52.5]}}, {"nucleus": "¹⁷O of atom 147", "neighbours_(and_how_many_O_each_metal_has)": "Ga at 1.85 Å (4 O), Zn at 1.97 Å (4 O), Zn at 2.00 Å (3 O), Zn at 2.41 Å (5 O)", "from_the_defect_Å": 3.09, "in_the_perfect_film": "Ga at 1.84 Å (4 O), Zn at 1.98 Å (4 O), Zn at 2.00 Å (4 O)", "moved_from_there_Å": 0.18, "spin_in_s,_p_and_d": {"r²SCAN": "0.002 0.037 0.000", "LAK": "0.002 0.037 0.000", "HSE06": "0.002 0.035 0.000"}, "isotropic_coupling_MHz": {"r²SCAN": -18.2, "LAK": -19.2, "HSE06": -18.3}, "principal_values_MHz": {"r²SCAN": [-10.7, -10.8, -33.1], "LAK": [-12.1, -12.2, -33.3], "HSE06": [-11.1, -11.2, -32.7]}}, {"nucleus": "⁶⁷Zn of atom 47", "neighbours": "O at 1.96, 1.99, 2.00 and 2.01 Å; nearest metal Zn at 2.80 Å", "from_the_defect_Å": 3.87, "in_the_perfect_film": "O at 1.94, 1.96, 1.97 and 1.97 Å; nearest metal Zn at 2.96 Å", "moved_from_there_Å": 0.11, "spin_in_s,_p_and_d": {"r²SCAN": "0.001 0.000 0.002", "LAK": "0.001 0.000 0.002", "HSE06": "0.001 0.000 0.002"}, "isotropic_coupling_MHz": {"r²SCAN": 6.0, "LAK": 5.1, "HSE06": 6.1}, "principal_values_MHz": {"r²SCAN": [5.6, 6.2, 6.3], "LAK": [4.7, 5.2, 5.5], "HSE06": [5.7, 6.2, 6.2]}}], "ESR_pattern's_standard_deviation_mT": {"whole": {"r²SCAN": 0.4, "LAK": 0.3, "HSE06": 0.4}, "without_the_nucleus_that_adds_most": {"r²SCAN": 0.2, "LAK": 0.2, "HSE06": 0.2}}, "run_times": ["r²SCAN single point with spin, and hyperfine couplings, in VASP (149 atoms): 1,325 s on 16 vCPUs (Intel Xeon).", "LAK single point with spin, and hyperfine couplings, in VASP (149 atoms): 1,408 s on 16 vCPUs (AMD EPYC).", "HSE06 single point with spin, and hyperfine couplings, in VASP (149 atoms): 3,627 s on 32 vCPUs (AMD EPYC)."]}